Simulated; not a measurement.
{"title": "Diffusion of C through AuAl₂, as an interstitial", "series": ["C in intermetallic compounds, between the sites", "Light impurities in AuAl₂, between the sites"], "method": "Plane-wave PAW DFT in VASP 6.6.1, in a neutral periodic cell of the ideal crystal, of fixed size, with no spin–orbit coupling. The supercells have no spin, though PBEsol tested the guest's main structures for a moment. The learned potentials PET-MAD-S 1.6 and PET-OMat-S 1.0 proposed structures and shaped the optimiser's steps, and give none of the values. r²SCAN relaxed them with quicker settings: a coarse 2×2×2 k-mesh, a smearing of 0.2 eV, a cutoff of 400 eV, and softer PAW datasets, some with fewer semicore shells. Those also gave the guest's force constants, by central differences with the host held still. Its final energies are single points at 500 eV, with the recommended or harder datasets, on a 5×5×5 mesh in the coarse mesh's density (Harris's energy), extrapolated from a smearing of 0.1 eV to none. For those each structure was given any symmetry that it had within 0.1 Å, and stretched to those datasets' lattice, which was relaxed at 800 eV. r²SCAN+rVV10, PBEsol and RPBE gave single points at those structures on the coarse mesh, stretched to each one's own lattice (for r²SCAN+rVV10 only to first order, by the pressure), and take r²SCAN's correction for the mesh and its force constants. Each relaxed its own gases and elements.", "search": "Between them the potentials found 10 forms and tried 75 paths. r²SCAN's runs on those that could matter numbered 13 for single points, 1 for relaxations and 6 for searches for saddles. Each new saddle that converged was followed down to its ends. Twenty random cases were searched again, harder and from another seed but with the same potentials. They gave no path that was over 0.02 eV (1%) lower. The guest may push out a host atom that stays near, but the crystal has no other defect. In a real film, grain boundaries are often much faster than the lattice.", "definitions": "A migration barrier is the highest saddle of the lowest path found on which the guest can travel without end in those directions, over its lowest form. Directions are on the conventional cell's three axes. The diffusivity is a lone interstitial's, from harmonic transition-state theory for each hop found, summed over the crystal's network of them. It counts only the guest's own vibrations, and leaves out the host's, tunnelling, recrossing, expansion, melting and changes of phase. The theory fails where a barrier is under a few kT, and an error of 0.1 eV is 0.75 decades at 400 °C. The activation energy and D₀ are those of the tangent to ln D against 1/kT. The permeability is the interstitials' steady flux times a film's thickness, with 1 bar of each named gas on one side and no guest on the other. It assumes a dilute solution, surfaces in equilibrium with the gases, and that no compound of the guest forms, so under a reactive gas it's only a coefficient, to be scaled down to the guest's real activity. A relaxation volume is the defect's swelling of the crystal at a fixed shape: the rise in the cell's pressure times its volume, over the bulk modulus for an even scaling of the perfect crystal. A free crystal's can differ much where the crystal is anisotropic or its atoms shift under pressure, and a small one even in sign. The strain energy is roughly what the even swelling would release, and hasn't been taken off.", "known_errors": "The main method was set against measurements of B, C, N or O in compounds: 1 of its activation energies was off by 8% (0.17 eV too high). That had too few cases for a verdict. Any other quantity here is unchecked. In tests, a still finer mesh moved barriers by up to 0.04 eV (3%) in eight cases, harder datasets at 600 eV by up to 0.01 eV (1%) in six, and a self-consistent density by as much in five. The fine mesh's own correction can be 0.2 eV (about 10%), so the path that the coarse one chose may not be quite the lowest. The cell's size wasn't tested. Relaxation volumes come from the coarse mesh, and were up to 12% off for five interstitials, and probably about 20% for copper's vacancy, though one doubtful test gave 50%. A hop that seemed to lie well under the highest had only one single point, which can miss its top.", "host": {"name": "AuAl₂", "structure": "fluorite", "space_group": "Fm-3m (225)", "r²SCAN lattice constants, Å": [6.005, 6.005, 6.005], "r²SCAN bulk modulus, under a uniform stretch with no relaxation, GPa": 119, "supercell": "96 sites, about 12 Å or more from their images", "formation energy, eV per atom": {"r²SCAN": -0.49, "r²SCAN+rVV10": -0.47, "PBEsol": -0.46, "RPBE": -0.42}, "r²SCAN mean Bader charges, e": {"Au": -3.61, "Al": 1.81}}, "traps": "In r²SCAN, the Al vacancy binds this guest by 1.33 eV. That vacancy isn't a plain one: with the guest a host atom leaves its site. In r²SCAN, the Au vacancy binds this guest by 2.67 eV. Such traps lower the effective diffusivity, but not the steady permeation by interstitials.", "values": {"migration barrier in all three dimensions, eV": {"static": {"r²SCAN": 0.96, "r²SCAN+rVV10": 0.94, "PBEsol": 0.72, "RPBE": 0.8}, "with zero-point energies": {"r²SCAN": 0.93, "r²SCAN+rVV10": 0.88, "PBEsol": 0.67, "RPBE": 0.74}}, "agreement": "r²SCAN, r²SCAN+rVV10, PBEsol and RPBE put the lowest static barrier from 0.72 to 0.96 eV, a spread of 25% of r²SCAN's value.", "diffusivity": {"log₁₀ D, with D in m²/s": {"100 °C": {"r²SCAN": -18.4, "r²SCAN+rVV10": -17.9, "PBEsol": -15.2, "RPBE": -16.0}, "400 °C": {"r²SCAN": -12.7, "r²SCAN+rVV10": -12.4, "PBEsol": -11.1, "RPBE": -11.3}, "800 °C": {"r²SCAN": -10.1, "r²SCAN+rVV10": -10.0, "PBEsol": -9.2, "RPBE": -9.2}}, "activation energy at 400 °C, eV": {"r²SCAN": 0.94, "r²SCAN+rVV10": 0.9, "PBEsol": 0.69, "RPBE": 0.77}, "log₁₀ D₀ at 400 °C, with D₀ in m²/s": {"r²SCAN": -5.6, "r²SCAN+rVV10": -5.7, "PBEsol": -6.0, "RPBE": -5.6}}, "log₁₀ of the permeability, in atoms m⁻¹ s⁻¹": {"under CH₄ and H₂": {"100 °C": {"r²SCAN": -39.5, "r²SCAN+rVV10": -37.9, "PBEsol": -38.0, "RPBE": -37.7}, "400 °C": {"r²SCAN": -9.1, "r²SCAN+rVV10": -8.2, "PBEsol": -8.5, "RPBE": -8.1}, "800 °C": {"r²SCAN": 5.2, "r²SCAN+rVV10": 5.8, "PBEsol": 5.5, "RPBE": 5.9}}}}, "the lowest form, in r²SCAN": {"form": "The guest lies 1.42 Å from the nearest site, which is one of Au.", "guest's nearest atoms' distances, Å": {"Al": [2.05, 2.05, 2.05, 2.05], "Au": [2.09]}, "guest's Bader charge, e": -2.38, "guest's Bader volume, Å³": 18.2, "quanta of the guest's vibrations, meV": [64, 67, 67], "relaxation volume, Å³": 8.6, "strain energy of the fixed cell, eV": 0.02, "atoms around the guest (x y z from it, Å)": "Al 1.44 -0.21 1.44; Al -1.44 -0.21 1.44; Al 1.44 -0.21 -1.44; Al -1.44 -0.21 -1.44; Au 0.00 2.09 0.00; Au 0.00 -1.64 -3.06; Au 0.00 -1.64 3.06; Au -3.06 -1.64 0.00; Au 3.06 -1.64 0.00"}, "the highest saddle for travel in all three dimensions, in r²SCAN": {"on a hop in which": "the guest moves 1.49 Å", "form": "The guest lies 1.59 Å from the nearest site, which is one of Al.", "guest's nearest atoms' distances, Å": {"Al": [1.9, 1.9], "Au": [2.13]}, "guest's Bader charge, e": -1.71, "guest's Bader volume, Å³": 16.6, "quanta of the guest's vibrations across the path, meV": [42, 90], "relaxation volume, Å³": 9.9, "strain energy of the fixed cell, eV": 0.02, "atoms around the guest (x y z from it, Å)": "Al 1.79 0.08 0.65; Al -1.79 0.08 0.65; Au 0.00 -1.84 -1.08; Au 0.00 1.50 2.06; Al 1.49 -0.02 -2.44; Al -1.49 -0.02 -2.44; Al 1.53 3.01 0.52; Al -1.53 3.01 0.52"}, "path": {"about": "These hops can be repeated without end, with any steps between forms that differ by under 0.35 Å, which are taken to have no barrier and aren't listed. Energies here are r²SCAN's with the quicker settings, which can be 0.1 eV or more off, over form A, which is the lowest. A form with no energy wasn't fully relaxed in DFT, and its shape may be a learned potential's.", "forms": {"A": {"energy, eV": 0.0, "form": "The guest lies 1.42 Å from the nearest site, which is one of Au.", "guest's nearest atoms' distances, Å": {"Al": [2.05, 2.05, 2.05, 2.05], "Au": [2.09]}}, "B": {"energy, eV": null, "form": "The guest lies 1.5 Å from the nearest site, which is one of Al.", "guest's nearest atoms' distances, Å": {"Al": [1.88, 1.88], "Au": [2.19, 2.21]}}}, "hops": [{"from": "A", "to": "B", "in which": "the guest moves 1.49 Å", "top, eV": 0.96}, {"from": "B", "to": "A", "in which": "the guest moves 1.49 Å", "top, eV": 0.96}]}, "run_times": ["a perfect crystal, relaxed in r²SCAN in VASP, 5 runs (1 to 3 atoms): 50 to 234 s each on 32 vCPUs (AMD EPYC, Intel Xeon).", "a perfect crystal, relaxed in PBEsol in VASP, 4 runs (1 to 3 atoms): 27 to 57 s each on 32 vCPUs (AMD EPYC).", "a perfect crystal, relaxed in RPBE in VASP, 4 runs (1 to 3 atoms): 27 to 71 s each on 32 vCPUs (AMD EPYC, Intel Xeon).", "a perfect crystal, relaxed in r²SCAN+rVV10 in VASP, 4 runs (1 to 3 atoms): 52 to 129 s each on 32 vCPUs (AMD EPYC).", "a reference gas, relaxed in r²SCAN in VASP, with its vibrations, 2 runs (2 to 5 atoms): 197 to 443 s each on 16 vCPUs (AMD EPYC).", "a reference gas, relaxed in PBEsol in VASP, with its vibrations, 2 runs (2 to 5 atoms): 195 to 223 s each on 16 vCPUs (AMD EPYC).", "a reference gas, relaxed in RPBE in VASP, with its vibrations, 2 runs (2 to 5 atoms): 90 to 269 s each on 16 vCPUs (AMD EPYC, Intel Xeon).", "a reference gas, relaxed in r²SCAN+rVV10 in VASP, with its vibrations, 2 runs (2 to 5 atoms): 550 to 2,214 s each on 16 vCPUs (AMD EPYC).", "single points in r²SCAN and r²SCAN+rVV10 in VASP, with Bader charges by critic2, and r²SCAN's levels on the fine mesh, 5 runs (96 to 97 atoms): 1,192 to 3,504 s each on 32 vCPUs (AMD EPYC, Intel Xeon).", "a PBEsol single point in VASP, on the coarse mesh, 5 runs (96 to 97 atoms): 254 to 511 s each on 16 vCPUs (AMD EPYC, Intel Xeon).", "a RPBE single point in VASP, on the coarse mesh, 5 runs (96 to 97 atoms): 282 to 589 s each on 16 vCPUs (AMD EPYC, Intel Xeon).", "a search for forms and paths with the learned potential PET-MAD-S 1.6, which only proposes structures (97 atoms): 584 s on 8 vCPUs (AMD EPYC).", "a search for forms and paths with the learned potential PET-OMat-S 1.0, which only proposes structures (97 atoms): 598 s on 8 vCPUs (AMD EPYC).", "the choice of the next runs, with any further paths from the learned potential PET-MAD-S 1.6, 7 runs: 2 to 129 s each on 4 vCPUs (AMD EPYC, Intel Xeon).", "a r²SCAN single point in VASP, to screen a proposed structure, 13 runs (97 atoms): 259 to 459 s each on 16 vCPUs (AMD EPYC, Intel Xeon).", "a r²SCAN relaxation in VASP, with the guest's force constants (97 atoms): 1,552 s on 32 vCPUs (AMD EPYC).", "a r²SCAN search for a saddle in VASP, with the guest's force constants and a descent to its ends, 5 runs (97 atoms): 1,369 to 3,033 s each on 32 vCPUs (AMD EPYC, Intel Xeon).", "a r²SCAN search for a saddle in VASP, from an elastic band, with the guest's force constants and a descent to its ends (97 atoms): 2,270 s on 32 vCPUs (AMD EPYC).", "PBEsol single points in VASP, with and without spin, 2 runs (97 atoms): 1,002 to 1,204 s each on 16 vCPUs (AMD EPYC)."]}